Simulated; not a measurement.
{"formula": "Sc2IrCu", "space_group": "P4/mmm", "property": "relaxed structure and formation energy", "method": {"name": "r²SCAN", "program": "dft", "known_error": "On alloys and other crystals with few anions or none in our tests, it missed measured formation enthalpies by 0.05 eV per atom and volumes by 1.5% on average. Its competing phases and elements may have used any of our builds. Put on one zero, their energies agreed within 0.13 meV per atom in nine of ten, but about one magnetic run in fifty ended in another state."}, "notes": ["A learned potential took the relaxation's first steps, and DFT finished it. No distortion of lower symmetry was looked for, except any that an order of spins or orbitals brings, so the crystal may be unstable against one.", "The values with spin–orbit coupling rest on a further run, with no atom moved. All the others leave it out.", "The hull is built from a list of measured and predicted phases of these elements, in the same method. Most of those were relaxed by a learned potential and then loosely by DFT, which in a few left the potential's cell as it was.", "In our tests the cohesive energies of 22 transition metals missed by 0.4 eV per atom on average, and a compound carries its elements' errors in proportion.", "The states at the Fermi level are averaged over about 0.1 eV.", "The formation energy is relative to hcp Sc (ferromagnetic in r²SCAN, unlike the real metal; the moments lower that metal by about 40 meV per Sc atom), fcc Ir and fcc Cu."], "structure": {"cell": {"a": 3.188, "c": 6.605}, "sites": [["Sc", "2g", 0, 0, 0.2475], ["Ir", "1c", 0.5, 0.5, 0], ["Cu", "1d", 0.5, 0.5, 0.5]], "relaxed_in": "r²SCAN", "before_relaxation": {"source": "a calculated one from the Open Quantum Materials Database", "space_group": "P4/mmm", "cell": {"a": 3.2, "c": 6.626}, "sites": [["Sc", "2g", 0, 0, 0.2473], ["Ir", "1c", 0.5, 0.5, 0], ["Cu", "1d", 0.5, 0.5, 0.5]]}}, "values": {"formation_energy_eV_per_atom": -0.706, "energy_above_hull_meV_per_atom": 35, "cohesive_energy_eV_per_atom": 5.47, "band_gap_eV": 0.0, "states_at_fermi_level_per_eV_per_atom": 0.48, "unenhanced_sommerfeld_coefficient_mJ_per_K2_per_mol_of_atoms": 1.13, "density_g_per_cm3": 8.55, "volume_Å3_per_atom": 16.78, "magnetic_order": "none", "formation_energy_with_spin_orbit_eV_per_atom": -0.697, "band_gap_with_spin_orbit_eV": 0.0, "states_at_fermi_level_with_spin_orbit_per_eV_per_atom": 0.48, "dimensions_of_bonding": 3, "is_polar": false, "nearest_neighbours_Å": {"Sc–Ir": 2.78, "Sc–Cu": 2.8}, "neighbours": {"Sc": "4 Ir at 2.78 Å, 4 Cu at 2.80 Å and 6 Sc (4 at 3.19, 1 at 3.27 and 1 at 3.34 Å)", "Ir": "8 Sc at 2.78 Å and 4 Ir at 3.19 Å", "Cu": "8 Sc at 2.80 Å and 4 Cu at 3.19 Å"}, "shortest_distances_of_other_pairs_Å": {"Ir–Cu": 3.3}, "lowest_mixture_of_other_formulas": [{"formula": "Sc3IrCu2", "space_group": "P-3m1", "share_of_atoms": 0.667, "formation_energy_eV_per_atom": -0.589, "structure_is_from": "Alexandria"}, {"formula": "Sc6Ir5Cu", "space_group": "Immm", "share_of_atoms": 0.333, "formation_energy_eV_per_atom": -0.995, "structure_is_by_analogy": true}], "energy_above_that_mixture_meV_per_atom": 19}, "notes_on_the_results": {"notes": ["The crystal lies 35 meV per atom above another structure of this formula, one from the Materials Project in space group Fm-3m. That structure has a formation energy of −0.741 eV per atom and 16.7 Å³ per atom, and is listed with 4 atoms in its primitive cell. On its own mesh of k-points, that structure's gap is zero in r²SCAN.", "No lower state came from starting with parallel spins."]}, "run_times": {"relaxation_and_ground_state": ["The learned potential PET-MAD, first guess at the structure, which DFT may not use (4 atoms): 10 s on 4 vCPUs (AMD EPYC).", "r²SCAN single point, 4 runs (4 atoms): from 5 s (128 k-points, spin-polarised) to 9 s (486 k-points, spin-polarised, light settings) on 4 vCPUs (Intel Xeon), summing to 26 s.", "r²SCAN relaxation (4 atoms, 512 k-points, 5 steps): 7 s on 4 vCPUs (Intel Xeon).", "r²SCAN relaxation (4 atoms, 3,150 k-points, 5 steps): 15 s on 16 vCPUs (Intel Xeon).", "r²SCAN single point with band energies (4 atoms, 648 k-points, bands at 288 k-points): 12 s on 4 vCPUs (Intel Xeon).", "r²SCAN single point with density of states (4 atoms, 1,944 k-points): 17 s on 4 vCPUs (Intel Xeon).", "r²SCAN+SOC single point with density of states (4 atoms, 1,944 k-points): 14 s on 16 vCPUs (Intel Xeon).", "Together these used 13 vCPU-minutes."]}}